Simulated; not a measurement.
{"formula": "Ba2SnBiP", "space_group": "P2_1/m", "property": "optical response and colour of a metal", "method": {"name": "r²SCAN+rVV10", "program": "dft", "known_error": "In our tests on 21 metals, its reflectance near 633 nm missed the measured one by 4 percentage points in the median, but by 19 to 28 in copper, TiN and AuAl₂, and in an earlier test by 38 in VN."}, "notes": ["The spectrum is that of independent particles, without local fields or spin–orbit coupling. The free electrons' damping isn't calculated, but taken as 0.1 eV. The transitions between bands are smeared by 0.1 eV, and their lifetimes, which would smooth peaks and dips, are left out.", "A reflectance is a flat surface's at normal incidence, and the colour is that of its mirror reflection in daylight. They and ε are means over polarisations. The film is free-standing and has that mean ε, and the sunlight is AM1.5G. The sphere is far smaller than the wavelength, and a value for a range is a mean over photon energy."], "caution": "The crystal's structure or ground state is in some doubt; see the notes after the results.", "values": {"unscreened_plasma_energy_of_free_electrons_eV": null, "polarisation_of_plasmon_and_onset": "none, as they are those of the mean ε", "lowest_plasmon_eV": null, "interband_onset_eV": 0.46, "reflectance_percent": {"450 nm": 40, "550 nm": 38, "633 nm": 38, "650 nm": 37}, "permittivity_at_633_nm": {"ε1": 12, "ε2": 9.6}, "interband_ε2": {"0.5 eV": 1.4, "0.75 eV": 3.9, "1 eV": 5.2, "1.25 eV": 6.2, "1.5 eV": 7.3, "2 eV": 9.8, "3 eV": 12, "5 eV": 7.3}, "colour_CIELAB": {"L*": 68, "a*": 1, "b*": -2, "C*": 2}, "sunlight_absorbed_by_an_opaque_piece_percent": 63, "daylight_through_a_10_nm_film_percent": 36, "width_of_hyperbolic_range_eV": 0.0, "absorption_of_a_small_sphere_in_water_um2_per_um3": {"400 to 700 nm": 11, "700 to 1350 nm": 2.7}, "mean_interband_ε2_from_800_to_2500_nm": 5.1}, "structure": {"cell": {"a": 7.949, "b": 4.649, "c": 10.877, "beta": 108.56}, "sites": [["Ba", "2e", 0.2196, 0.25, 0.4769], ["Ba", "2e", 0.2292, 0.25, 0.886], ["Sn", "2e", 0.5053, 0.25, 0.3031], ["Bi", "2e", 0.7039, 0.25, 0.8427], ["P", "2e", 0.8277, 0.25, 0.3184]], "relaxed_in": "r²SCAN+rVV10", "starting_structure": "a calculated one from the Alexandria database"}, "ground_state": {"method": "r²SCAN+rVV10", "program": "dft", "energy_above_hull_meV_per_atom": 34, "magnetic_order": "none"}, "notes_on_the_results": {"notes": ["In this method it is a semimetal, whose few free carriers depend on how the Fermi level is smeared. Their plasma energy comes out about 0.5 eV (0.7 along b, 0.5 nearly perpendicular to the bc plane and 0.3 at 6° from c), which is too rough to count as a value, and the plasmon gets none either.", "Up to 8 eV, the mean ε₂ of the transitions between bands has local peaks of 13 at 2.9 eV and 12 at 3.8 eV. It first reaches 1 at 0.46 eV.", "At 633 nm, depending on the polarisation, the reflectance runs from 33 to 41%, a contrast of 8 points.", "The absorption of a small sphere of it in water has no strong, clear peak between 0.5 and 5 eV, but rises to 72 μm² per μm³ by 5 eV. The sphere's plasmon needs ε₁ near −3.5 and a small ε₂.", "From 3.87 eV to 5.07 eV, ε₁ is negative for one polarisation and positive for another. But to count as hyperbolic it has to be larger in size than ε₂ in both, and no such range is 0.05 eV wide. Within that stretch it comes nearest at 4.60 eV, where ε is −3.5 + 8.5i at 50° from c and 2.8 + 8.4i at 31° from a.", "The remaining notes are on the crystal's structure and ground state.", "The ground state's bands, in r²SCAN+rVV10, touch or overlap only slightly, and that functional can close a real gap."]}, "run_times": {"this_property": ["r²SCAN+rVV10 single point with independent-particle optics (10 atoms, 160 k-points, 80-point k-mesh for the optics, 175 bands, k·p interpolation between the k-points): 38 s on 16 vCPUs (AMD EPYC)."]}}